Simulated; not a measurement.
{"formula": "BSe", "space_group": "R-3m", "property": "phonon spectrum", "method": {"name": "harmonic phonons by finite displacements in r²SCAN+rVV10", "program": "The DFT code for the forces and phonopy 4.13 for the interpolation, with our own scripts for the force constants and sums", "known_error": "In our tests of r²SCAN on insulators without moments, the highest optical frequency at Γ, without any longitudinal shift, was typically 1.3% from the measured one (91 crystals) and the entropy at 298 K 1.2% (62), with nine in ten within about 6 and 4%, but one soft polar mode was 30% too low."}, "notes": ["The force constants are from frozen waves at 8 distinct wavevectors, on a superlattice that is at least 13 Å across.", "The LO–TO splitting is from Born charges and ε∞ found by perturbation theory with r²SCAN.", "The sums over the modes are given whether or not the crystal survives to each temperature, and leave out anharmonicity and thermal expansion.", "An instability between the calculated wavevectors could be missed, as could a weak one to a uniform strain.", "The Debye temperature is that of a Debye spectrum with the same mean frequency, and can lie far from the usual one, which rests on the sound waves.", "The dispersion's lines are in the reciprocal axes of the conventional cell, and run from Γ up to the wave that doubles the primitive cell. A point with * is interpolated, which is least sure for the lowest branches, and can make a real mode imaginary. At ζ = 0 the longitudinal modes have their shift for that direction.", "Wavevectors q are in the reciprocal axes of the conventional cell.", "The remaining notes are on the crystal's structure and ground state.", "The gap in r²SCAN+rVV10 is typically 20 to 30% too narrow, by our tests."], "values": {"has_imaginary_modes": false, "highest_frequency_cm-1": 1042, "optical_frequencies_at_gamma_cm-1": [132, 132, 200, 547, 547, 591, 591, 606, 1042], "frequencies_at_zone_boundary_cm-1": {"q = (0, 0, 3/2)": [24, 24, 43, 131, 131, 196, 547, 547, 591, 591, 607, 1041], "q = (1/2, 0, 1/2)": [127, 143, 186, 203, 219, 259, 493, 511, 573, 621, 691, 1000], "q = (0, 1/2, 1)": [127, 145, 184, 200, 217, 260, 491, 511, 572, 623, 686, 1003]}, "dispersion_cm-1": {"(ζ, 0, 0)": {"ζ = 0": [0, 0, 0, 132, 132, 200, 547, 568, 591, 591, 606, 1042], "ζ = 3/8*": [128, 138, 174, 182, 234, 244, 493, 510, 569, 614, 676, 1004], "ζ = 3/4": [92, 115, 162, 167, 200, 223, 518, 518, 571, 593, 652, 1016], "ζ = 9/8*": [46, 67, 104, 144, 170, 192, 537, 561, 585, 585, 609, 1033], "ζ = 3/2": [127, 145, 184, 200, 217, 260, 491, 511, 572, 623, 686, 1003]}, "(ζ, ζ, 0)": {"ζ = 0": [0, 0, 0, 132, 132, 200, 547, 568, 591, 591, 606, 1042], "ζ = 1/6*": [103, 153, 157, 189, 212, 218, 497, 544, 573, 582, 640, 1009], "ζ = 1/4": [148, 155, 208, 210, 215, 249, 489, 531, 564, 593, 637, 995], "ζ = 1/3*": [168, 169, 182, 223, 248, 250, 485, 539, 540, 609, 610, 990], "ζ = 1/2": [127, 145, 184, 200, 217, 260, 491, 511, 572, 623, 686, 1003]}, "(0, 0, ζ)": {"ζ = 0": [0, 0, 0, 132, 132, 200, 547, 547, 591, 591, 607, 1042], "ζ = 3/8*": [9, 9, 16, 132, 132, 200, 547, 547, 591, 591, 607, 1042], "ζ = 3/4*": [17, 17, 30, 131, 131, 198, 547, 547, 591, 591, 607, 1042], "ζ = 9/8*": [22, 22, 39, 131, 131, 196, 547, 547, 591, 591, 607, 1041], "ζ = 3/2": [24, 24, 43, 131, 131, 196, 547, 547, 591, 591, 607, 1041]}}, "density_of_states": {"bin_width_cm-1": 100, "percent_of_modes": [4, 30, 17, 0, 6, 25, 10, 0, 0, 3, 6]}, "mean_frequency_cm-1": 409, "mean_frequency_by_element_cm-1": {"B": 622, "Se": 196}, "debye_temperature_of_the_mean_frequency_K": 784, "widest_gap_cm-1": 299, "branch_groups": [{"branches": 6, "range_cm-1": [0, 260], "kinetic_energy_percent": {"Se": 95}}, {"branches": 5, "range_cm-1": [485, 691], "kinetic_energy_percent": {"B": 94}}, {"branches": 1, "range_cm-1": [990, 1042], "kinetic_energy_percent": {"B": 99}}], "zero_point_energy_meV_per_atom": 76.0, "vibrational_free_energy_meV_per_atom": {"50 K": 76, "100 K": 74, "200 K": 66, "298 K": 50, "600 K": -32, "1000 K": -194}, "vibrational_entropy_J_per_K_mol_atoms": {"50 K": 1.1, "100 K": 4.6, "200 K": 12.1, "298 K": 18.4, "600 K": 32.7, "1000 K": 44.7}, "isochoric_heat_capacity_J_per_K_mol_atoms": {"50 K": 2.7, "100 K": 7.7, "200 K": 14.0, "298 K": 17.8, "600 K": 22.5, "1000 K": 24.0}, "isochoric_specific_heat_at_298_K_J_per_g_K": 0.397, "mean_on_site_force_constant_N_per_m": {"B": 272, "Se": 222}, "rms_displacement_along_one_axis_at_298_K_Å": {"B": 0.081, "Se": 0.075}, "rms_displacement_along_one_axis_at_0_K_Å": {"B": 0.055, "Se": 0.037}, "rms_displacement_by_axis_at_298_K_Å": {"B": {"c": 0.094, "perpendicular to c": 0.074}, "Se": {"c": 0.09, "perpendicular to c": 0.066}}}, "structure": {"cell": {"a": 3.255, "c": 21.233}, "sites": [["B", "6c", 0, 0, 0.0396], ["Se", "6c", 0, 0, 0.2504]], "relaxed_in": "r²SCAN+rVV10", "starting_structure": "a calculated one from the Open Quantum Materials Database"}, "ground_state": {"method": "r²SCAN+rVV10", "program": "dft", "energy_above_hull_meV_per_atom": 12, "magnetic_order": "none"}, "notes_on_the_results": {"notes": ["The optical frequencies at Γ are without the shift of the longitudinal modes, which takes none above the highest.", "The zone's boundary is listed only where a wave doubles the cell. The softest mode there has 88% of its kinetic energy on Se and 12% on B, and moves the atoms mostly perpendicular to c.", "The remaining notes are on the crystal's structure and ground state.", "The crystal lies 12 meV per atom above another structure of this formula, one from our own calculations in space group C2/m."]}, "run_times": {"this_property": ["r²SCAN+rVV10 single point, 5 runs (4 atoms, 512 k-points): 7 to 17 s each on 4 vCPUs (AMD EPYC), summing to 70 s.", "r²SCAN+rVV10 single point, 24 runs: from 8 s (8 atoms, 256 k-points) to 20 s (16 atoms, 128 k-points) on 16 vCPUs (AMD EPYC), summing to 5.0 min.", "r²SCAN DFPT permittivity and Born charges with their ground state (4 atoms, 196 k-points, further k-points of its own for the field's response): 28 s on 4 vCPUs (AMD EPYC).", "phonopy, phonon spectrum and thermal properties from given force constants (4 atoms): 2 s on 4 vCPUs (AMD EPYC).", "phonopy, phonon density of states from given force constants (4 atoms): 2 s on 4 vCPUs (AMD EPYC).", "phonopy, phonon dispersion from given force constants (4 atoms): 2 s on 4 vCPUs (AMD EPYC).", "Together these used 87 vCPU-minutes."]}}